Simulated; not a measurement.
{"formula": "CoF2", "space_group": "P4_2/mnm", "property": "the elastic constants, and the bulk, shear and Young's moduli", "method": {"name": "small strains, starting from the crystal as relaxed in revPBE+D3", "program": "our DFT code", "run_in": "revPBE+D3", "as_run": ["Our DFT code strained the relaxed crystal, in revPBE+D3."], "in_general": "The cell is strained slightly along each independent direction, its atoms are relaxed, and the elastic constants are read from the stresses, in the ground state's own method and magnetic order. The moduli are Hill's means for a dense polycrystal at 0 K. They say how a perfect crystal gives at first, and nothing of when it yields or breaks. Our DFT code, VASP or ABINIT gives the forces and stresses, and our own scripts fit the constants to them. Outside our DFT code they also relax the atoms, and they correct VASP's stress for its cutoff."}, "notes": ["Our DFT code strained the relaxed crystal, in revPBE+D3."], "caution": "Some of these results are doubtful; see the notes after them.", "values": {"bulk_modulus_in_GPa": 99, "shear_modulus_in_GPa": 29, "Young's_modulus_in_GPa": 78}, "structure": {"cell": {"a": 4.731, "c": 3.225}, "sites": [["Co", "2a", 0, 0, 0], ["F", "4f", 0.303, 0.303, 0]], "relaxed_in": "revPBE+D3", "starting_structure": "a measured one from the Crystallography Open Database"}, "notes_on_the_results": {"notes": ["Elastic constants in GPa (atoms relaxed under strains of about 1%, x along a and y in the plane of a and b): C₁₁ = 109, C₁₂ = 96.6, C₁₃ = 79.7, C₃₃ = 175, C₄₄ = 33.2, C₆₆ = 79.8.", "A polycrystal, by Hill's mean: bulk modulus 99.3 GPa, shear modulus 28.6 GPa, Young's modulus 78.2 GPa, Poisson's ratio 0.37. The crystal is so anisotropic that the mean is only a rough guide, since Reuss's and Voigt's bounds put the shear modulus between 18.8 and 38.3 GPa."], "on_the_method": {"caveats": ["D3's coefficients change steeply with this crystal's size, which may have given it a false cell, energy, modulus or magnetic order."]}}, "run_times": {"this_calculation": ["Our DFT code, revPBE+D3 relaxation in a fixed cell for the elastic constants, 5 runs (6 atoms, 648 k-points, spin-polarised): from 7 s (1 step) to 66 s (3 steps) on 16 vCPUs (AMD EPYC), summing to 2.5 min."]}}